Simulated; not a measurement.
{"formula": "AgMnTe4", "space_group": "C2/m", "property": "plasma frequency and Fermi velocity", "method": {"name": "r²SCAN+rVV10", "program": "The DFT code and BoltzTraP2 26.3.1", "known_error": "In our tests on 28 metals, its plasma frequencies missed the measured ones by 13% in the median and were mostly too high, most of all in the magnets Fe and FeSn, at 1.7 and 2.6 times the measured."}, "notes": ["BoltzTraP2 interpolated the bands from 952 irreducible k-points. The sums over the Fermi surface are at 300 K, without spin–orbit coupling. The plasma frequency is Drude's, unscreened. All electrons are taken to have one mean free path λ, which isn't calculated. Correlations that make electrons heavier are left out.", "These are the figures of the magnetic order that is given, and can change much with that order.", "The remaining notes are on the crystal's structure and ground state.", "r²SCAN+rVV10 can give a metal moments that are too large, or that the real one lacks, and can choose the wrong order."], "caution": "The crystal's structure or ground state is in some doubt; see the notes after the results.", "structure": {"cell": {"a": 13.454, "b": 4.01, "c": 7.446, "beta": 125.33}, "sites": [["Ag", "2a", 0, 0, 0], ["Mn", "2d", 0, 0.5, 0.5], ["Te", "4i", 0.1199, 0, 0.807], ["Te", "4i", 0.3477, 0, 0.6388]], "relaxed_in": "r²SCAN+rVV10", "starting_structure": "a calculated one from the Alexandria database"}, "values": {"plasma_frequency_eV": 3.64, "rms_fermi_velocity_1e5_m_per_s": 6.07, "resistivity_times_mean_free_path_1e-16_ohm_m2": 24.6, "lowest_plasma_frequency_eV": 2.63, "highest_plasma_frequency_eV": 4.38, "resistivity_times_mean_free_path_along_best_axis_1e-16_ohm_m2": 17.4, "resistivity_times_mean_free_path_along_worst_axis_1e-16_ohm_m2": 42.4, "spin_polarisation_of_current_percent": 42}, "ground_state": {"method": "r²SCAN+rVV10", "program": "dft", "energy_above_hull_meV_per_atom": 45, "magnetic_order": "ferromagnetic"}, "notes_on_the_results": {"notes": ["The plasma frequency is 4.38 eV at 14° from the normal to the bc plane, 3.69 along b and 2.63 at 14° from c, with a root mean square of 3.64.", "The resistivity times λ is 17.4 × 10⁻¹⁶ Ω m² at 15° from the normal to the bc plane, 24.4 along b and 42.4 at 15° from c, with a harmonic mean of 24.6.", "The mean plasma frequency is 3.07 eV for the majority spin and 1.95 eV for the minority spin, which add in squares. In these sums the two spins have 0.24 and 0.13 states per eV and atom, with root-mean-square velocities of 6.39 and 5.45 × 10⁵ m/s. With one relaxation time, the current's spin polarisation is 42%, in favour of the majority spin.", "The remaining notes are on the crystal's structure and ground state.", "The crystal's relaxation moved far from the starting structure.", "The crystal's strongest bonds, judged by their lengths, formed layers before its relaxation, and now form a three-dimensional network."]}, "run_times": {"this_property": ["r²SCAN+rVV10 single point with band energies, 6 runs (6 atoms, 576 k-points, spin-polarised): from 14 s (bands at 320 k-points) to 48 s (bands at 476 k-points) on 16 vCPUs, summing to 2.7 min.", "BoltzTraP2, band interpolation and Boltzmann transport, 3 runs (6 atoms): from 11 s (8 bands, 144 irreducible k-points) to 15 s (9 bands, 952 irreducible k-points) on 4 vCPUs (AMD EPYC), summing to 37 s.", "Together these used 46 vCPU-minutes."]}}